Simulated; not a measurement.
{"formula": "Pd8Pt2In", "space_group": "C2/m", "property": "optical response and colour of a metal", "method": {"name": "r²SCAN", "program": "dft", "known_error": "In our tests on 21 metals, its reflectance near 633 nm missed the measured one by 4 percentage points in the median, but by 19 to 28 in copper, TiN and AuAl₂, and in an earlier test by 38 in VN."}, "notes": ["The spectrum is that of independent particles, without local fields or spin–orbit coupling. The free electrons' damping isn't calculated, but taken as 0.1 eV. The transitions between bands are smeared by 0.1 eV, and their lifetimes, which would smooth peaks and dips, are left out.", "A reflectance is a flat surface's at normal incidence, and the colour is that of its mirror reflection in daylight. They and ε are means over polarisations. The film is free-standing and has that mean ε, and the sunlight is AM1.5G. The sphere is far smaller than the wavelength, and a value for a range is a mean over photon energy.", "The lowest plasmon is taken as the first energy at which ε₁ rises through zero with an ε₂ under 2, or under 5 if that zero is sharp. The strongest peak of energy loss can lie far higher. Over 8 eV ε₁ often grazes zero, so the plasmon can be many eV wide, and another zero could have counted. Its energy hasn't been tested against measurement."], "values": {"unscreened_plasma_energy_of_free_electrons_eV": 4.09, "least_unscreened_plasma_energy_over_polarisations_eV": 3.82, "polarisation_of_plasmon_and_onset": "in the direction in which the crystal conducts best", "lowest_plasmon_eV": 22.21, "interband_onset_eV": null, "reflectance_percent": {"450 nm": 64, "550 nm": 68, "633 nm": 72, "650 nm": 72}, "permittivity_at_633_nm": {"ε1": -16, "ε2": 19}, "interband_ε2": {"0.5 eV": 144, "0.75 eV": 81, "1 eV": 55, "1.25 eV": 39, "1.5 eV": 29, "2 eV": 18, "3 eV": 10, "5 eV": 4.9}, "plasmonic_quality_−ε1/ε2_at_633_nm": 0.84, "colour_CIELAB": {"L*": 86, "a*": 1, "b*": 4, "C*": 4}, "sunlight_absorbed_by_an_opaque_piece_percent": 26, "daylight_through_a_10_nm_film_percent": 23, "width_of_hyperbolic_range_eV": 0.0, "absorption_of_a_small_sphere_in_water_um2_per_um3": {"400 to 700 nm": 16, "700 to 1350 nm": 2.9}, "mean_interband_ε2_from_800_to_2500_nm": 62}, "structure": {"cell": {"a": 14.236, "b": 3.948, "c": 6.203, "beta": 104.89}, "sites": [["Pd", "4i", 0.0913, 0, 0.454], ["Pd", "4i", 0.1832, 0, 0.9085], ["Pd", "4i", 0.3632, 0, 0.8181], ["Pd", "4i", 0.4539, 0, 0.274], ["Pt", "4i", 0.274, 0, 0.3674], ["In", "2a", 0, 0, 0]], "relaxed_in": "r²SCAN", "starting_structure": "a calculated one from the Alexandria database"}, "ground_state": {"method": "r²SCAN", "program": "dft", "energy_above_hull_meV_per_atom": 5, "magnetic_order": "none"}, "notes_on_the_results": {"notes": ["The free electrons' plasma energy is 4.09 eV (4.3 along b, 4.1 at 35° from c and 3.8 at 21° from a). The plasmon is given for light polarised in the direction in which the crystal conducts best. That polarisation's ε₁ first rises through zero at 7.17 eV, but with an ε₂ of 2.9 that is too damped to count as a plasmon. With such a loss a zero counts only if its width is under a fifth of its energy, and this one's width is more than that energy. The lowest zero that is sharp, or has little loss, is the plasmon at 22.21 eV.", "For light polarised in the direction in which the crystal conducts best, the ε₂ of the transitions between bands is already over 1 at 0.3 eV, the lowest energy that is looked at, so no onset is given. A clear window, in which it stays under 1 just above the plasmon, is looked for only where the plasmon lies under 5 eV.", "At 633 nm, depending on the polarisation, the reflectance runs from 70 to 73%, a contrast of 3 points.", "The absorption of a small sphere of it in water has no strong, clear peak between 0.5 and 5 eV, but rises to 95 μm² per μm³ by 5 eV. The sphere's plasmon needs ε₁ near −3.5 and a small ε₂.", "From 7.08 eV to 7.32 eV, ε₁ is negative for one polarisation and positive for another. But to count as hyperbolic it has to be larger in size than ε₂ in both, and no such range is 0.05 eV wide. Within that stretch it comes nearest at 7.22 eV, where ε is −0.10 + 2.9i nearly perpendicular to the bc plane and 0.09 + 2.9i at 3° from c."]}, "run_times": {"this_property": ["r²SCAN single point with independent-particle optics (11 atoms, 392 k-points, 196-point k-mesh for the optics, 200 bands, k·p interpolation between the k-points): 78 s on 16 vCPUs (AMD EPYC)."]}}